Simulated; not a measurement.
{"formula": "ScNiRuZn", "space_group": "Pmmm", "property": "Mössbauer parameters", "of": {"nucleus": "99Ru"}, "method": {"name": "r²SCAN", "program": "dft", "known_error": "In our tests its isomer shifts missed 11 measured ones by 0.06 mm/s on average, of a range of 1.9."}, "notes": ["The parameters are for atoms at rest. Velocities are for the γ ray of 89.4 keV. The coupling is eQVzz, for the excited level's tabulated quadrupole moment Q of +231 mb (Stone, IAEA, INDC(NDS)-0833, 2021).", "The isomer shift is against Ru metal, from the density at the nucleus by a straight line that is fitted to the measured shifts of 11 sites. Four of those are complex ions, which we calculated in salts of our own choice. We haven't compared this nucleus's calculated couplings with measured ones.", "Where the asymmetry is near 1, the signs and Vzz's axis say little."], "values": {"sites": {"Ru": {"isomer_shift_mm_per_s": -0.33, "quadrupole_coupling_mm_per_s": 0.49, "Vzz_1e21_V_per_m2": 6.37, "asymmetry": 1.0}}}, "structure": {"cell": {"a": 3.278, "b": 4.116, "c": 4.15}, "sites": [["Sc", "1a", 0, 0, 0], ["Ni", "1d", 0.5, 0, 0.5], ["Ru", "1f", 0.5, 0.5, 0], ["Zn", "1g", 0, 0.5, 0.5]], "relaxed_in": "r²SCAN", "starting_structure": "a calculated one from the Alexandria database"}, "ground_state": {"method": "r²SCAN", "program": "dft", "energy_above_hull_meV_per_atom": 36, "magnetic_order": "none"}, "notes_on_the_results": {"notes": ["At Ru the asymmetry is so near 1 that the quadrupole coupling and Vzz have no sign.", "By Löwdin's projections, Ru's d orbitals hold 7.79 electrons, and dxy + dx²−y² − (dxz + dyz)/2 − dz² is −0.05, with z along the axis of Vzz. These counts move charge from anions to cations, so they compare only between sites with like neighbours, and to about 0.03 electron. A positive imbalance makes Vzz more positive, but uneven p orbitals, which aren't counted, often outweigh it."]}, "run_times": {"this_property": ["r²SCAN single point with electric field gradients, 2 runs (4 atoms): 17 s (6,664 k-points) and 26 s (17,328 k-points) on 16 vCPUs (AMD EPYC).", "r²SCAN single point (4 atoms, 3,520 k-points): 49 s on 4 vCPUs (AMD EPYC).", "Together these used 15 vCPU-minutes."]}}